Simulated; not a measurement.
{"formula": "N2TeS2", "space_group": "C2/m", "property": "infrared spectrum", "method": {"name": "r²SCAN+rVV10, from the harmonic vibrations at Γ and the Born charges, with the response to a field in r²SCAN", "program": "dft", "known_error": "In our tests of r²SCAN on 200 measured infrared and Raman lines of 41 crystals, half of the frequencies were within 1.6% and nine in ten within 7%, soft ones worst, but no intensity was compared with a measurement."}, "notes": ["By symmetry, the optical modes are 4Ag + 2Bg, seen in Raman spectra alone; and 2Au + 4Bu, seen in infrared spectra alone.", "Only a few kinds of bond are examined in naming a mode's motion, so it may also stretch others.", "The lines are at their harmonic, transverse frequencies. Stability away from Γ wasn't calculated. Intensities are areas, averaged over directions and for a mole of the formula as it's written. A relative one has the largest as 100, and is null where symmetry forbids the line. Brackets give the direction of the field that is absorbed. Only the main shares of the kinetic energy are given.", "The values leave out spin–orbit coupling.", "The remaining notes are on the crystal's structure and ground state.", "Without spin–orbit coupling, a narrow gap in r²SCAN+rVV10 of a compound of Sb, Te, Hg or Tl can be too wide as well as too narrow."], "caution": "Some of these results are doubtful; see the notes after them.", "structure": {"cell": {"a": 6.567, "b": 3.785, "c": 10.066, "beta": 109.91}, "sites": [["N", "4i", 0.4575, 0, 0.5382], ["Te", "2a", 0, 0, 0], ["S", "4i", 0.248, 0, 0.8368]], "relaxed_in": "r²SCAN+rVV10", "starting_structure": "a calculated one from the Alexandria database"}, "values": {"infrared_active_lines": 6, "strongest_line_cm-1": 57, "its_intensity_km_per_mol": 1303, "total_intensity_km_per_mol": 3712, "highest_polar_longitudinal_frequency_cm-1": 308, "lines": [{"frequency_cm-1": 20, "symmetry": "Bu (⊥ b)", "relative_intensity": 41, "raman_active": false, "kinetic_energy": "N 63%, Te 31%", "motion": "shifts N₂ groups"}, {"frequency_cm-1": 27, "symmetry": "Au (∥ b)", "relative_intensity": 52, "raman_active": false, "kinetic_energy": "N 56%, Te 34%", "motion": "shifts N₂ groups"}, {"frequency_cm-1": 57, "symmetry": "Bu (⊥ b)", "relative_intensity": 100, "raman_active": false, "kinetic_energy": "S 64%, N 25%", "motion": "stretches Te–S"}, {"frequency_cm-1": 64, "symmetry": "Au (∥ b)", "relative_intensity": 91, "raman_active": false, "kinetic_energy": "S 61%, N 31%", "motion": "stretches Te–S"}, {"frequency_cm-1": 77, "symmetry": "Bu (⊥ b)", "relative_intensity": 0, "raman_active": false, "kinetic_energy": "N 87%", "motion": "shifts N₂ groups"}, {"frequency_cm-1": 84, "symmetry": "Bg", "relative_intensity": null, "raman_active": true, "kinetic_energy": "N 100%", "motion": "turns N₂ groups"}, {"frequency_cm-1": 118, "symmetry": "Ag", "relative_intensity": null, "raman_active": true, "kinetic_energy": "N 100%", "motion": "turns N₂ groups"}, {"frequency_cm-1": 236, "symmetry": "Ag", "relative_intensity": null, "raman_active": true, "kinetic_energy": "S 100%", "motion": "stretches Te–S"}, {"frequency_cm-1": 237, "symmetry": "Bg", "relative_intensity": null, "raman_active": true, "kinetic_energy": "S 100%", "motion": "stretches Te–S"}, {"frequency_cm-1": 274, "symmetry": "Ag", "relative_intensity": null, "raman_active": true, "kinetic_energy": "S 100%", "motion": "stretches Te–S"}, {"frequency_cm-1": 306, "symmetry": "Bu (⊥ b)", "relative_intensity": 0, "raman_active": false, "kinetic_energy": "S 67%, Te 33%", "motion": "stretches Te–S"}, {"frequency_cm-1": 2400, "symmetry": "Ag", "relative_intensity": null, "raman_active": true, "kinetic_energy": "N 100%", "motion": "stretches N–N"}]}, "ground_state": {"method": "r²SCAN+rVV10", "program": "dft", "energy_above_hull_meV_per_atom": 68, "magnetic_order": "none"}, "notes_on_the_results": {"notes": ["The second strongest line, at 64 cm⁻¹, is 91% as strong as the strongest, so a small error could make them change places.", "The Born charges, as means over directions and each element's atoms, are −0.03 for N, 6.27 for Te and −3.10 for S. A line's dipole needn't follow from the mean Born charges, since their principal values run from 0.70 to 9.05 for Te and from −4.50 to −0.33 for S.", "The polar mode at 20 cm⁻¹ is so soft that a small error in the forces would move it far.", "The lowest vibration at Γ, at 20 cm⁻¹, is too near zero to tell whether the crystal would distort."]}, "run_times": {"this_property": ["r²SCAN+rVV10 finite-difference Γ-point phonons with their ground state, 2 runs (5 atoms): 30 s (192 k-points) and 62 s (784 k-points) on 16 vCPUs (Intel Xeon).", "r²SCAN DFPT permittivity and Born charges with their ground state (5 atoms, 192 k-points, further k-points of its own for the field's response): 32 s on 16 vCPUs (Intel Xeon).", "Together these used 33 vCPU-minutes."]}}